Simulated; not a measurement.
{"formula": "BaIr2Ga2", "space_group": "I4/mmm", "property": "orbital make-up of the electronic states", "method": {"name": "r²SCAN, with Löwdin's projections of the states", "program": "our DFT code", "known_error": "In our tests on 61 crystals, our DFT code and VASP agreed within 0.05 eV on a centre and 1 point on a share nine times in ten, but another choice of orbitals often changes a share by 10 to 60% of itself, and typically moves a centre by 0.1 eV, or by 0.3 for an early metal's d and 0.7 for a metal's p."}, "notes": ["Our DFT code projects the states on free atoms' orbitals, made orthogonal by Löwdin's method, and our own script averages over energy, so counts and shares are approximate.", "A shell's centre is the mean energy of the middle 80% of its filled states, over all its element's atoms, and its marks are the means around their 10% and 90% points. Its count includes its share of the bonds, so a formally empty shell has one too.", "Energies are from the Fermi level, and states are counted down to −12 eV, or −17 for Ba 5p, Ga 4s and Ga 4p. A shell may have gaps between its marks, so its centre is a mean and needn't be a level. Weight in a distant band can pull a mark far out, and the centre too.", "Densities of states are of both spins, and are converged to about 5%, except beside narrow peaks and in dips. Those at the Fermi level are averaged over about 0.1 eV, so beside a steep edge they take in its tail.", "The rest of the states lies in shells that aren't named, such as most elements' outer s, or in no orbital, as between the atoms. Most metals' empty p shells aren't projected on, so their neighbours' counts and shares take in part of that weight.", "The empty d shell of Ba is projected on for the shares, and not for the counts.", "The d shell of Ba is wide enough to take in part of the neighbours' states, so its weight at the Fermi level can be too high.", "These states are calculated without spin–orbit coupling, which would split Ba 5p and Ir 5d."], "caution": "The crystal's structure or ground state is in some doubt; see the notes after the results.", "values": {"filled_shells": {"Ba 5p": {"electrons_per_atom": 5.9, "centre_eV": -13.2, "lower_mark_eV": -13.5, "upper_mark_eV": -11.8}, "Ir 5d": {"electrons_per_atom": 8.2, "centre_eV": -2.44, "lower_mark_eV": -4.5, "upper_mark_eV": -1.1}, "Ga 4s": {"electrons_per_atom": 1.3, "centre_eV": -6.83, "lower_mark_eV": -8.4, "upper_mark_eV": -2.5}, "Ga 4p": {"electrons_per_atom": 2.3, "centre_eV": -3.02, "lower_mark_eV": -7.3, "upper_mark_eV": -0.8}}, "states_at_the_fermi_level_per_eV_per_atom": 0.22, "mean_states_per_eV_per_atom_in_ranges_from_the_fermi_level": {"−1.5 to 0 eV": 0.67, "−0.3 to 0 eV": 0.18, "0 to 0.3 eV": 0.41, "0 to 1.5 eV": 0.47}, "shares_at_the_fermi_level_percent": {"Ga 4p": 39, "Ir 5d": 28, "Ba 5d": 18, "Ga 4s": 7, "the rest": 8}, "states_at_the_fermi_level_per_eV_per_atom_of_its_element": {"Ba 5d": 0.2, "Ir 5d": 0.15, "Ga 4s": 0.037, "Ga 4p": 0.21}}, "structure": {"cell": {"a": 4.402, "c": 10.609}, "sites": [["Ba", "2a", 0, 0, 0], ["Ir", "4d", 0, 0.5, 0.25], ["Ga", "4e", 0, 0, 0.3579]], "relaxed_in": "r²SCAN", "starting_structure": "a calculated one from the Alexandria database"}, "ground_state": {"method": "r²SCAN", "program": "our DFT code", "energy_above_hull_meV_per_atom": 69, "magnetic_order": "none"}, "notes_on_the_results": {"notes": ["Within 1.5 eV of the Fermi level the density of states, per eV and atom and averaged over about 0.1 eV, is highest (1.31) at −1.05 eV. Within 1.5 eV of the Fermi level it is lowest (0.18) at −0.05 eV.", "The remaining notes are on the crystal's structure and ground state.", "The crystal lies 69 meV per atom above another structure of this formula, one from OQMD in space group Fddd."]}, "run_times": {"this_property": ["Our DFT code, r²SCAN single point with density of states, 2 runs (5 atoms, 9×9×9 k-mesh, 16×16×16 k-mesh for the density of states): 29 to 30 s each on 4 vCPUs (Intel Xeon).", "Of these, the runs added for the analysis of the shells (methods run: r²SCAN) used 1.9 vCPU-minutes.", "Of these, the runs added for the analysis of the Fermi level (methods run: r²SCAN) used 2.0 vCPU-minutes.", "A calculation may also rest on runs that weren't added for it."]}}